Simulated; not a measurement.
{"material": "IrSn₂ on InGaP₂(001)", "family": "metallic compounds on III–V and II–VI semiconductors", "design": {"semiconductor": "InGaP2", "face": "(001)", "contact": "IrSn2"}, "name": "IrSn₂ on InGaP₂(001)", "semiconductor": "InGaP2", "semiconductor_face": "(001)", "contact": "IrSn2", "contact_structure": "relaxed from COD 9009019", "contact_space_group": "Fm-3m", "spin": "none, so any magnetic order is left out", "terminating_element": null, "segregated_element": null, "method": "Periodic cells of alternating semiconductor and contact, each with two interfaces and its own orientation of the contact, which takes the strain. The learned potential PET-MAD chose each cell's endings and arrangement. Our DFT code then relaxed all but the semiconductor's middle in r²SCAN (PAW, 480 eV). A barrier joins r²SCAN's Fermi level to the bulk's HSE06 band edges through the electrostatic potential in that middle, with spin–orbit coupling in the valence edge. It and the interface energy are means of the cell's two interfaces. The interface energy is against the bulk semiconductor and the strained contact, whose strain energy is the learned potential's, at the chemical potentials given, which are in the middle of any range that is left free, and against the pure element for any added atoms. That with no reservoir has each cell at the potentials that favour it least, of those that the two crystals allow with the difference between the two mixed elements held as given. A relaxation has settled once its forces are under 0.12 eV/Å and the next step promises under 0.03 eV, or once they are under 0.35 eV/Å and two steps have gained under 0.03 eV.", "check_against_measurements": {"summary": "This method failed its comparison with measurements on such contacts. Against 47 published barriers of cleanly laid contacts on III–V crystals, nearly all pure metals and two on an antimony-covered face, it was 0.30 eV off (root mean square), and 0.19 eV too low on average. The difference between two contacts on one crystal was 0.22 eV off, which is worse than the 0.17 eV of predicting none, though the difference between two semiconductors under one metal did beat that. These compounds, the ordered alloys and interface energies are unchecked. So these values are this method's, and aren't known to be a real contact's.", "properties": {}}, "notes": ["with one cell, the barrier is that of the arrangement found, and another search could give a different one", "every interface is clean and at 0 K; the search lets the outer 3 to 4 Å of each crystal mix, which for a reactive metal can take up most or all of the contact, as that may be only 11 Å thick", "the search is short and can miss the lowest arrangement, and the barriers have no image lowering or band bending", "the k-mesh is shifted to leave out the zone's centre, so states at a band's very edge aren't sampled; a negative barrier means that the Fermi level lies in the band, and its size is rough", "VASP supplied the band edges' small steps from the k-mesh to the true extrema, and the spin–orbit shift", "the two mixed elements' chemical potentials differ as the energies of formation of InP and GaP do, or as nearly as the contact allows", "InGaP₂ is an ordered crystal, which stands for the alloy with equal parts"], "caution": "Some of these results are doubtful; see the notes after them.", "electron_barrier_eV": 0.97, "hole_barrier_eV": 0.76, "hse06_band_gap_eV": 1.73, "interface_energy_J_per_m2": 0.75, "interface_energy_with_no_reservoir_J_per_m2": 0.78, "values_are": "means over the cells", "cells_without_a_result": 0, "barrier_standard_error_eV": 0.14, "barrier_standard_error_is": "from the 0.14 eV by which such a contact's cells usually scatter", "chemical_potentials_against_the_elements_eV": {"In": -0.35, "Ga": -0.64, "P": -0.35, "Ir": -0.57, "Sn": -0.29}, "cells": [{"contact_face": "(111)", "contact_strains_percent": [6.7, 2.6], "area_angstrom2": 96.1, "formula": "Ga24In24Ir20P47Sn40", "electron_barrier_eV": 0.97, "hole_barrier_eV": 0.76, "interface_energy_J_per_m2": 0.75, "rough_electron_barriers_at_the_semiconductors_upper_and_lower_faces_from_the_field_in_its_middle_eV": [1.08, 0.87], "k_mesh": [4, 2, 1], "largest_force_eV_per_angstrom": 0.095, "relaxation_settled": true, "thickest_mixed_layer_angstrom": 0.0, "contact_atoms": 60, "contact_atoms_over_3.6_angstrom_from_the_semiconductors": 40, "structure_from_the_learned_potential": {"lattice_angstrom": [[-8.004, 0.0, 0.0], [-4.002, -12.006, 0.0], [0.856, 0.793, 36.881]], "species": ["Sn", "Sn", "Sn", "Sn", "Sn", "Ir", "Ir", "Ir", "Ir", "Ir", "Sn", "Sn", "Sn", "Sn", "Sn", "In", "In", "In", "In", "In", "In", "P", "P", "P", "P", "P", "P", "Ga", "Ga", "Ga", "Ga", "Ga", "Ga", "P", "P", "P", "P", "P", "P", "In", "In", "In", "In", "In", "In", "P", "P", "P", "P", "P", "P", "Ga", "Ga", "Ga", "Ga", "Ga", "Ga", "P", "P", "P", "P", "P", "P", "In", "In", "In", "In", "In", "In", "P", "P", "P", "P", "P", "P", "Ga", "Ga", "Ga", "Ga", "Ga", "Ga", "P", "P", "P", "P", "P", "P", "In", "In", "In", "In", "In", "In", "P", "P", "P", "P", "P", "P", "Ga", "Ga", "Ga", "Ga", "Ga", "Ga", "P", "P", "P", "P", "P", "Sn", "Sn", "Sn", "Sn", "Sn", "Ir", "Ir", "Ir", "Ir", "Ir", "Sn", "Sn", "Sn", "Sn", "Sn", "Sn", "Sn", "Sn", "Sn", "Sn", "Ir", "Ir", "Ir", "Ir", "Ir", "Sn", "Sn", "Sn", "Sn", "Sn", "Sn", "Sn", "Sn", "Sn", "Sn", "Ir", "Ir", "Ir", "Ir", "Ir", "Sn", "Sn", "Sn", "Sn", "Sn"], "cartesian_positions_angstrom": [[-3.555, -3.11, -13.501], [-7.558, -0.9, -13.5], [-7.585, -5.67, -13.451], [-7.583, -10.349, -13.45], [-3.608, -8.012, -13.407], [-2.272, -5.629, -12.647], [-10.276, -10.392, -12.642], [-2.255, -0.851, -12.578], [-6.259, -3.161, -12.576], [-6.263, -8.005, -12.314], [-4.871, -5.425, -12.02], [-4.87, -10.595, -12.009], [-4.898, -0.636, -11.871], [-8.899, -3.376, -11.868], [-8.966, -8.006, -11.788], [-2.041, -5.904, -9.964], [-10.042, -10.096, -9.961], [-2.077, -1.595, -9.952], [-6.074, -2.419, -9.95], [-6.064, -6.51, -9.772], [-6.066, -9.487, -9.773], [-4.042, -2.07, -8.387], [-8.041, -1.922, -8.391], [-8.064, -5.962, -8.357], [-8.064, -10.035, -8.353], [-3.99, -6.049, -8.325], [-3.989, -9.947, -8.326], [-8.034, -7.998, -7.032], [-8.021, -3.939, -7.048], [-3.944, -7.998, -6.967], [-3.989, -4.022, -7.027], [-8.02, -12.056, -7.046], [0.014, 0.032, -7.03], [-9.975, -8.004, -5.678], [-1.996, -4.006, -5.719], [-6.003, -8.004, -5.734], [-6.008, -3.994, -5.738], [-10.001, -12.003, -5.719], [-6.006, -12.016, -5.738], [-10.005, -10.005, -4.164], [-2.001, -6.003, -4.164], [-6.003, -10.005, -4.164], [-6.003, -6.003, -4.164], [-6.003, -2.001, -4.164], [-2.001, -2.001, -4.164], [-8.004, -10.005, -2.616], [-8.004, -6.003, -2.616], [-4.002, -10.005, -2.616], [-4.002, -6.003, -2.616], [-4.002, -2.001, -2.616], [-8.004, -2.001, -2.616], [-8.004, -8.004, -1.308], [-8.004, -4.002, -1.308], [-4.002, -8.004, -1.308], [-4.002, -4.002, -1.308], [-8.004, -12.006, -1.308], [0.0, 0.0, -1.308], [-10.005, -8.004, 0.0], [-2.001, -4.002, 0.0], [-6.003, -8.004, 0.0], [-6.003, -4.002, 0.0], [-10.005, -12.006, 0.0], [-6.003, -12.006, 0.0], [-10.005, -10.005, 1.549], [-2.001, -6.003, 1.549], [-6.003, -10.005, 1.549], [-6.003, -6.003, 1.549], [-6.003, -2.001, 1.549], [-2.001, -2.001, 1.549], [-8.004, -10.005, 3.098], [-8.004, -6.003, 3.098], [-4.002, -10.005, 3.098], [-4.002, -6.003, 3.098], [-4.002, -2.001, 3.098], [-8.004, -2.001, 3.098], [-8.004, -8.004, 4.406], [-8.004, -4.002, 4.406], [-4.002, -8.004, 4.406], [-4.002, -4.002, 4.406], [-8.004, -12.006, 4.406], [0.0, 0.0, 4.406], [-9.999, -7.998, 5.729], [-2.006, -4.019, 5.712], [-6.008, -7.997, 5.713], [-5.997, -4.018, 5.73], [-9.989, -12.012, 5.71], [-6.018, -12.011, 5.672], [-6.043, -10.025, 7.222], [-2.042, -1.99, 7.222], [-9.964, -10.012, 7.268], [-5.966, -2.005, 7.271], [-10.002, -5.997, 7.301], [-6.0, -6.018, 7.302], [-4.028, -10.136, 8.723], [-8.034, -1.891, 8.727], [-7.977, -9.975, 8.846], [-3.976, -2.054, 8.845], [-3.998, -6.141, 8.878], [-8.002, -5.884, 8.88], [-4.012, -8.264, 10.108], [-8.018, -3.766, 10.11], [-3.991, -4.131, 10.165], [-7.993, -7.899, 10.163], [-4.014, -0.014, 10.168], [-0.037, -0.009, 10.19], [-5.966, -3.48, 11.381], [-9.966, -8.549, 11.383], [-6.028, -12.011, 11.455], [-5.953, -7.927, 11.472], [-1.951, -4.103, 11.477], [-6.023, -0.011, 11.943], [-2.887, -2.219, 12.864], [-6.886, -9.806, 12.864], [-2.886, -7.042, 13.118], [-6.886, -4.984, 13.121], [-9.506, -9.697, 13.468], [-5.509, -2.334, 13.472], [-5.496, -7.181, 13.688], [-9.495, -4.848, 13.693], [-1.744, -0.011, 13.839], [-8.111, -2.196, 14.412], [-4.102, -9.838, 14.412], [-8.185, -7.348, 14.57], [-4.183, -4.684, 14.567], [-4.439, -0.012, 14.573], [-9.404, -4.79, 16.368], [-5.496, -2.412, 16.33], [-5.486, -12.014, 16.467], [-9.496, -9.614, 16.332], [-5.402, -7.245, 16.367], [-8.113, -7.248, 17.248], [-4.109, -4.78, 17.239], [-8.117, -2.414, 17.179], [-8.17, -12.009, 17.235], [-4.115, -9.612, 17.179], [-2.811, -2.412, 18.003], [-10.827, -12.018, 18.01], [-6.815, -9.61, 18.033], [-2.786, -7.179, 18.04], [-6.793, -4.854, 18.033], [-8.094, -7.217, 19.959], [-4.09, -4.821, 19.933], [-8.087, -2.423, 19.9], [-8.083, -12.01, 19.936], [-4.092, -9.598, 19.895], [-6.751, -9.582, 20.757], [-2.793, -7.215, 20.772], [-6.756, -4.844, 20.757], [-2.758, -2.389, 20.708], [-10.765, -12.032, 20.706], [-9.46, -4.807, 21.539], [-5.433, -2.444, 21.559], [-5.422, -11.984, 21.557], [-9.464, -9.621, 21.54], [-5.425, -7.217, 21.685]]}, "structure_relaxed_in_r2scan": {"lattice_angstrom": [[-8.004, 0.0, 0.0], [-4.002, -12.006, 0.0], [0.877, 0.801, 36.878]], "species": ["Sn", "Sn", "Sn", "Sn", "Sn", "Ir", "Ir", "Ir", "Ir", "Ir", "Sn", "Sn", "Sn", "Sn", "Sn", "In", "In", "In", "In", "In", "In", "P", "P", "P", "P", "P", "P", "Ga", "Ga", "Ga", "Ga", "Ga", "Ga", "P", "P", "P", "P", "P", "P", "In", "In", "In", "In", "In", "In", "P", "P", "P", "P", "P", "P", "Ga", "Ga", "Ga", "Ga", "Ga", "Ga", "P", "P", "P", "P", "P", "P", "In", "In", "In", "In", "In", "In", "P", "P", "P", "P", "P", "P", "Ga", "Ga", "Ga", "Ga", "Ga", "Ga", "P", "P", "P", "P", "P", "P", "In", "In", "In", "In", "In", "In", "P", "P", "P", "P", "P", "P", "Ga", "Ga", "Ga", "Ga", "Ga", "Ga", "P", "P", "P", "P", "P", "Sn", "Sn", "Sn", "Sn", "Sn", "Ir", "Ir", "Ir", "Ir", "Ir", "Sn", "Sn", "Sn", "Sn", "Sn", "Sn", "Sn", "Sn", "Sn", "Sn", "Ir", "Ir", "Ir", "Ir", "Ir", "Sn", "Sn", "Sn", "Sn", "Sn", "Sn", "Sn", "Sn", "Sn", "Sn", "Ir", "Ir", "Ir", "Ir", "Ir", "Sn", "Sn", "Sn", "Sn", "Sn"], "cartesian_positions_angstrom": [[-3.551, -3.113, -13.502], [-7.564, -0.908, -13.507], [-7.578, -5.673, -13.467], [-7.573, -10.345, -13.464], [-3.587, -8.009, -13.424], [-2.269, -5.612, -12.649], [-10.264, -10.387, -12.645], [-2.267, -0.798, -12.596], [-6.26, -3.212, -12.596], [-6.262, -8.008, -12.32], [-4.855, -5.419, -12.004], [-4.847, -10.598, -11.999], [-4.899, -0.629, -11.873], [-8.897, -3.384, -11.854], [-8.966, -8.0, -11.785], [-2.042, -5.899, -9.954], [-10.048, -10.092, -9.954], [-2.073, -1.532, -9.96], [-6.074, -2.456, -9.961], [-6.065, -6.581, -9.759], [-6.066, -9.442, -9.759], [-4.04, -2.069, -8.399], [-8.042, -1.927, -8.402], [-8.06, -5.955, -8.358], [-8.064, -10.049, -8.355], [-4.0, -6.039, -8.321], [-4.0, -9.96, -8.32], [-8.046, -8.0, -7.043], [-8.022, -3.94, -7.053], [-3.954, -7.999, -6.974], [-3.988, -4.021, -7.029], [-8.024, -12.065, -7.052], [0.015, 0.024, -7.03], [-9.985, -8.004, -5.678], [-1.997, -4.006, -5.717], [-6.015, -8.004, -5.738], [-6.011, -3.99, -5.738], [-10.002, -12.002, -5.717], [-6.011, -12.017, -5.74], [-10.005, -10.005, -4.164], [-2.001, -6.003, -4.164], [-6.003, -10.005, -4.164], [-6.003, -6.003, -4.164], [-6.003, -2.001, -4.164], [-2.001, -2.001, -4.164], [-8.004, -10.005, -2.616], [-8.004, -6.003, -2.616], [-4.002, -10.005, -2.616], [-4.002, -6.003, -2.616], [-4.002, -2.001, -2.616], [-8.004, -2.001, -2.616], [-8.004, -8.004, -1.308], [-8.004, -4.002, -1.308], [-4.002, -8.004, -1.308], [-4.002, -4.002, -1.308], [-8.004, -12.006, -1.308], [0.0, 0.0, -1.308], [-10.005, -8.004, 0.0], [-2.001, -4.002, 0.0], [-6.003, -8.004, 0.0], [-6.003, -4.002, 0.0], [-10.005, -12.006, 0.0], [-6.003, -12.006, 0.0], [-10.005, -10.005, 1.549], [-2.001, -6.003, 1.549], [-6.003, -10.005, 1.549], [-6.003, -6.003, 1.549], [-6.003, -2.001, 1.549], [-2.001, -2.001, 1.549], [-8.004, -10.005, 3.098], [-8.004, -6.003, 3.098], [-4.002, -10.005, 3.098], [-4.002, -6.003, 3.098], [-4.002, -2.001, 3.098], [-8.004, -2.001, 3.098], [-8.004, -8.004, 4.406], [-8.004, -4.002, 4.406], [-4.002, -8.004, 4.406], [-4.002, -4.002, 4.406], [-8.004, -12.006, 4.406], [0.0, 0.0, 4.406], [-9.999, -7.996, 5.732], [-2.005, -4.014, 5.714], [-6.008, -7.998, 5.713], [-5.998, -4.015, 5.732], [-9.989, -12.008, 5.713], [-6.018, -12.009, 5.677], [-6.04, -10.024, 7.228], [-2.042, -1.988, 7.23], [-9.956, -10.01, 7.278], [-5.96, -2.0, 7.278], [-10.001, -5.994, 7.305], [-5.999, -6.02, 7.304], [-4.023, -10.126, 8.73], [-8.029, -1.883, 8.732], [-7.968, -9.977, 8.857], [-3.973, -2.045, 8.855], [-3.998, -6.136, 8.879], [-7.998, -5.882, 8.88], [-4.0, -8.25, 10.102], [-8.004, -3.763, 10.099], [-3.992, -4.116, 10.147], [-7.991, -7.904, 10.149], [-4.029, -0.012, 10.197], [-0.011, 0.0, 10.2], [-5.968, -3.49, 11.395], [-9.967, -8.533, 11.392], [-6.008, -12.006, 11.454], [-5.952, -7.916, 11.47], [-1.956, -4.095, 11.454], [-6.023, -0.009, 11.982], [-2.888, -2.236, 12.879], [-6.897, -9.809, 12.849], [-2.911, -7.027, 13.121], [-6.929, -5.004, 13.11], [-9.527, -9.685, 13.5], [-5.53, -2.334, 13.493], [-5.524, -7.194, 13.69], [-9.535, -4.82, 13.685], [-1.738, -0.013, 13.816], [-8.129, -2.205, 14.452], [-4.127, -9.835, 14.451], [-8.222, -7.358, 14.585], [-4.229, -4.674, 14.579], [-4.408, -0.008, 14.588], [-9.404, -4.772, 16.354], [-5.508, -2.396, 16.33], [-5.511, -12.024, 16.455], [-9.504, -9.624, 16.335], [-5.404, -7.247, 16.362], [-8.109, -7.232, 17.231], [-4.124, -4.803, 17.223], [-8.132, -2.422, 17.188], [-8.199, -12.016, 17.229], [-4.133, -9.602, 17.188], [-2.816, -2.43, 18.015], [-10.854, -12.016, 18.013], [-6.812, -9.616, 18.03], [-2.794, -7.191, 18.042], [-6.806, -4.847, 18.031], [-8.062, -7.216, 19.946], [-4.076, -4.835, 19.923], [-8.076, -2.422, 19.9], [-8.067, -12.013, 19.913], [-4.067, -9.594, 19.904], [-6.723, -9.586, 20.749], [-2.753, -7.232, 20.763], [-6.734, -4.836, 20.751], [-2.756, -2.419, 20.719], [-10.757, -12.006, 20.702], [-9.439, -4.812, 21.544], [-5.424, -2.425, 21.55], [-5.42, -11.996, 21.55], [-9.437, -9.623, 21.546], [-5.401, -7.216, 21.691]]}}], "notes_on_the_results": {"notes": ["along (001) this ordered alloy is a stack of pure planes, and the search tried only three of each face's four endings, so which parent compound's layer meets the contact, and a surplus of up to a plane, may come from that limit or from only a slight preference"]}, "run_times": ["structure search with the learned potential PET-MAD, 2 runs (136 to 155 atoms): 585 to 779 s each on 16 vCPUs (AMD EPYC).", "r²SCAN relaxation in our DFT code (155 atoms): 204 s on 16 vCPUs (AMD EPYC).", "r²SCAN single point in our DFT code (155 atoms): 1,131 s on 16 vCPUs (AMD EPYC)."]}